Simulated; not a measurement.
{"formula": "CsV(PO4)2", "space_group": "C2/m", "property": "relaxed structure and formation energy", "method": {"name": "r²SCAN", "program": "dft", "known_error": "On oxides and halides in our tests, it missed measured formation enthalpies by 0.07 eV per atom and volumes by 1% on average. Its competing phases and elements may have used any of our builds. Put on one zero, their energies agreed within 0.13 meV per atom in nine of ten, but about one magnetic run in fifty ended in another state."}, "notes": ["A learned potential took the relaxation's first steps, and DFT finished it. No distortion of lower symmetry was looked for, except any that an order of spins or orbitals brings, so the crystal may be unstable against one.", "The hull is built from a list of measured and predicted phases of these elements, in the same method. Most of those were relaxed by a learned potential and then loosely by DFT, which in a few left the potential's cell as it was.", "In our tests the cohesive energies of 22 transition metals missed by 0.4 eV per atom on average, and a compound carries its elements' errors in proportion.", "A label such as O1 counts that element's sites, in the structure's order.", "The formation energy is relative to bcc Cs, bcc V, black P (measured enthalpies usually start from red P or else from white P, which lies higher) and O₂ molecules.", "The gap in r²SCAN is typically 20 to 30% too narrow, by our tests."], "caution": "Some of these results are doubtful; see the notes after them.", "values": {"formation_energy_eV_per_atom": -2.419, "energy_above_hull_meV_per_atom": 43, "cohesive_energy_eV_per_atom": 5.32, "band_gap_eV": 1.31, "gap_is_direct": false, "least_direct_gap_eV": 1.35, "density_g_per_cm3": 3.35, "volume_Å3_per_atom": 15.45, "magnetic_order": "none", "dimensions_of_bonding": 3, "is_polar": false, "nearest_neighbours_Å": {"P–O": 1.48, "V–O": 1.82, "Cs–O": 3.1}, "neighbours": {"Cs": "10 O (2 at 3.10, 4 at 3.22 and 4 at 3.38 Å)", "V": "6 O (2 at 1.82 and 4 at 1.87 Å) [VO₆ octahedron]", "P": "4 O (1 at 1.48, 2 at 1.55 and 1 at 1.56 Å)", "O1": "1 P at 1.56 Å and 1 V at 1.82 Å (P–O–V 153°)", "O2": "1 P at 1.48 Å and 3 Cs (1 at 3.10 and 2 at 3.22 Å)", "O3": "1 P at 1.55 Å, 1 V at 1.87 Å (P–O–V 144°) and 1 Cs at 3.38 Å"}, "lowest_mixture_of_other_formulas": [{"formula": "VO(PO4)", "space_group": "P4/n", "share_of_atoms": 0.583, "formation_energy_eV_per_atom": -2.433, "structure_is_from": "the Materials Project"}, {"formula": "CsPO3", "space_group": "P2_1/c", "share_of_atoms": 0.417, "formation_energy_eV_per_atom": -2.452, "structure_is_from": "the Materials Project"}], "energy_above_that_mixture_meV_per_atom": 23}, "structure": {"cell": {"a": 8.243, "b": 5.12, "c": 8.819, "beta": 94.97}, "sites": [["Cs", "2a", 0, 0, 0], ["V", "2c", 0, 0, 0.5], ["P", "4i", 0.3663, 0, 0.6807], ["O", "4i", 0.2173, 0, 0.5586], ["O", "4i", 0.3207, 0, 0.8395], ["O", "8j", 0.0299, 0.2572, 0.3537]], "relaxed_in": "r²SCAN", "before_relaxation": {"source": "a calculated one, made by putting other elements into a structure from the Materials Project or the Crystallography Open Database and relaxing it with the learned potential PET-OMat", "space_group": "C2/m", "cell": {"a": 8.466, "b": 5.174, "c": 8.96, "beta": 93.16}, "sites": [["Cs", "2a", 0, 0, 0], ["V", "2c", 0, 0, 0.5], ["P", "4i", 0.3578, 0, 0.6811], ["O", "4i", 0.2112, 0, 0.566], ["O", "4i", 0.3161, 0, 0.841], ["O", "8j", 0.0407, 0.2575, 0.3561]]}}, "notes_on_the_results": {"notes": ["Through its 6 O, V shares corners with 6 P. Through its 4 O, P shares corners with 3 V. That count leaves out Cs.", "The crystal lies 43 meV per atom above another structure of this formula, one built by analogy with a form of CsNbP₂O₈, in space group P2_1/c. That structure has a formation energy of −2.462 eV per atom and 15.7 Å³ per atom, and is listed with 48 atoms in its primitive cell. On its own mesh of k-points, that structure's gap is 2.2 eV in r²SCAN.", "The relaxed crystal is itself among the listed phases, one from Alexandria.", "No moments survive from a start with parallel spins.", "The band gap is indirect, from the zone-boundary point k = (1, 0, −0.5) to Γ. The least direct gap lies at the zone-boundary point k = (1, 0, −0.5). Here k is in the reciprocal axes of the conventional cell."]}, "run_times": {"relaxation_and_ground_state": ["The learned potential PET-OMat, first guess at the structure, which DFT may not use (12 atoms): 8 s on 4 vCPUs (Intel Xeon).", "r²SCAN single point, 2 runs (12 atoms): 16 s (50 k-points, spin-polarised) and 53 s (243 k-points) on 4 vCPUs (Intel Xeon).", "r²SCAN relaxation (12 atoms, 50 k-points, 8 steps): 51 s on 4 vCPUs (Intel Xeon).", "r²SCAN single point with band energies (12 atoms, 50 k-points, bands at 103 k-points): 9 s on 16 vCPUs (Intel Xeon).", "r²SCAN single point with band energies (12 atoms, 50 k-points, bands at 26 k-points): 20 s on 4 vCPUs (Intel Xeon).", "Together these used 12 vCPU-minutes."]}}